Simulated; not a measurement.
{"formula": "MgTi2O5", "space_group": "Cmcm", "property": "relaxed structure and ground state", "method": {"name": "HSEsol", "program": "dft", "in_general": "The crystal is relaxed with density functional theory in a plane-wave PAW code, using HSEsol, a hybrid of PBEsol with a quarter of exact exchange at short range, with spin. DFT starts from a learned potential's guess (PET-MAD or PET-OMat) where that lies near the starting structure, and from the starting structure too where the guess goes far. A few collinear magnetic orders are tried wherever a moment survives, and the relaxation keeps the starting symmetry unless such an order lowers it. All this is at 0 K, for perfectly ordered crystals, without zero-point energy, spin–orbit coupling, a Hubbard U or long-range dispersion forces. Here r²SCAN relaxes each crystal first and searches its magnetic orders. HSEsol then relaxes it again on a coarser k-mesh, and its energy is corrected to the usual mesh by the change that r²SCAN shows between the two. In HSE06, where we tested it, that leaves an error of about 2 meV per atom in an insulator, and up to 20 in a metal. Where both functionals give a crystal no moments and a gap of over 0.15 eV, and r²SCAN shows that the coarser mesh displaces its structure, that is corrected in the same way.", "caveats": ["HSEsol keeps HSE06's screening length, which HSE06's authors chose partly by its agreement with 13 solids' measured band gaps, and this crystal may have been among them.", "Real samples have Mg and Ti partly exchanged. This is the fully ordered structure."]}, "values": {"volume_Å3_per_atom": 11.05, "density_g_per_cm3": 3.76, "formation_energy_eV_per_atom": -3.23, "band_gap_eV": 4.53, "least_direct_gap_eV": 4.58, "magnetic_order": "none"}, "structure": {"cell": {"a": 3.699, "b": 9.635, "c": 9.921}, "sites": [["Mg", "4c", 0, 0.1959, 0.25], ["Ti", "8f", 0, 0.1331, 0.5666], ["O", "4c", 0, 0.7845, 0.25], ["O", "8f", 0, 0.0463, 0.1124], ["O", "8f", 0, 0.3132, 0.0616]], "relaxed_in": "HSEsol", "starting_structure": "a calculated one from the Materials Project", "before_relaxation": {"space_group": "Cmcm", "cell": {"a": 3.741, "b": 9.735, "c": 10.001}, "sites": [["Mg", "4c", 0, 0.1964, 0.25], ["Ti", "8f", 0, 0.1333, 0.5667], ["O", "4c", 0, 0.7832, 0.25], ["O", "8f", 0, 0.0469, 0.1132], ["O", "8f", 0, 0.3134, 0.0621]]}}, "notes_on_the_results": {"notes": ["Relaxed MgTi₂O₅: space group Cmcm, 16 atoms in the primitive cell, 11.05 Å³ per atom, 3.76 g/cm³", "Neighbours: Mg has 6 O (2 at 1.99, 2 at 2.04 and 2 at 2.18 Å). Ti has 6 O at 1.79 to 2.15 Å [TiO₆ octahedron, uneven bonds, angles 77 to 105°]. O1 has 2 Ti at 1.99 Å and 2 Mg at 2.04 Å. O2 has 2 Ti at 1.79 and 1.96 Å and 1 Mg at 1.99 Å. O3 has 3 Ti (2 at 1.92 and 1 at 2.15 Å) and 1 Mg at 2.18 Å. The shortest Ti–Ti distance is 2.89 Å, Mg–Ti 3.07 Å and Mg–Mg 3.70 Å.", "Formation energy: −3.230 eV per atom, from hcp Mg (space group P6_3/mmc), ω-Ti (space group P6/mmm, ferrimagnetic in the lowest state that our search found in HSEsol, unlike the real metal; HSEsol puts this form 27 meV per atom lower than hcp Ti) and O₂ molecules.", "Magnetism: no moments.", "r²SCAN had relaxed the crystal to 11.35 Å³ per atom.", "Band gap (HSEsol): 4.53 eV, indirect, from Γ to the zone-boundary point k = (0, 1, 0). The least direct gap is 4.58 eV, at Γ. On this structure r²SCAN's gap is 3.35 eV, and its least direct gap is 3.39 eV. Here k is in the reciprocal axes of the conventional cell."]}, "run_times": {"this_calculation": ["r²SCAN single point, 4 runs (16 atoms): from 9 s (24 k-points) to 36 s (240 k-points) on 4 vCPUs (Intel Xeon), summing to 82 s.", "r²SCAN relaxation (16 atoms, 48 k-points, 5 steps): 55 s on 4 vCPUs (Intel Xeon).", "HSEsol relaxation (16 atoms, 24 k-points, 6 steps): 1.7 min on 16 vCPUs (Intel Xeon).", "r²SCAN single point with band energies (16 atoms, 48 k-points, bands at 84 k-points): 12 s on 16 vCPUs (Intel Xeon).", "r²SCAN single point with band energies (16 atoms, 48 k-points, bands at 8 k-points): 31 s on 4 vCPUs (Intel Xeon).", "HSEsol single point with band energies (16 atoms, 30 k-points, bands at 2 k-points): 70 s on 16 vCPUs (Intel Xeon).", "Together these used 60 vCPU-minutes."]}}